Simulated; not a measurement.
{"formula": "LiSO3F", "space_group": "C2/m", "property": "band gap under pressure", "method": {"name": "r²SCAN+rVV10, from cells of slightly less and more volume with the shape and atoms relaxed, at 0 K", "program": "dft", "known_error": "In our tests of r²SCAN on nine mostly stiff crystals without moments, the gap's dE/d ln V was on average 1.0 eV from the measured one and its dE/dP 7 meV per GPa, though a soft crystal's error per GPa can be many times that."}, "notes": ["Its molecules, chains or layers are only weakly bound to one another, so the modulus, and any slope per GPa, is rough.", "The remaining notes are on the crystal's structure and ground state.", "The gap in r²SCAN+rVV10 is typically 20 to 30% too narrow, by our tests."], "structure": {"cell": {"a": 8.436, "b": 7.458, "c": 4.649, "beta": 92.42}, "sites": [["Li", "4g", 0, 0.1929, 0], ["S", "4i", 0.2915, 0, 0.2948], ["O", "4i", 0.1248, 0, 0.1994], ["O", "8j", 0.1267, 0.3361, 0.7642], ["F", "4i", 0.2839, 0, 0.6321]], "relaxed_in": "r²SCAN+rVV10", "starting_structure": "a measured one from the Crystallography Open Database"}, "values": {"gap_slope_with_pressure_meV_per_GPa": 125, "gap_slope_with_log_volume_eV": -2.24, "least_direct_gap_slope_with_log_volume_eV": -2.24, "hydrostatic_bulk_modulus_GPa": 17.9}, "ground_state": {"method": "r²SCAN+rVV10", "program": "dft", "energy_above_hull_meV_per_atom": 0, "band_gap_eV": 6.83, "magnetic_order": "none"}, "notes_on_the_results": {"notes": ["With 2% less and more volume (steps of 0.02 in ln V), and the shape and atoms relaxed, the pressure changes by +0.39 and −0.33 GPa, which is a bulk modulus of 17.9 GPa. Each 1% of volume changes a by 0.32%, b by 0.16% and c by 0.52%, and the angles too.", "The r²SCAN+rVV10 gap changes by +45 meV when squeezed and by −44 meV when stretched, so dE/d ln V is −2.24 eV and dE/dP is 125.2 meV per GPa.", "The gap stays direct, so the least direct gap has nearly the same slope.", "The remaining notes are on the crystal's structure and ground state.", "Its volume ends 10% smaller and its cell's c ends 7% shorter than in the measured structure from which it began. The calculation leaves out thermal and zero-point expansion."]}, "run_times": {"this_property": ["r²SCAN+rVV10 relaxation in a fixed cell, 9 runs (12 atoms, 288 k-points): from 5 s (1 step) to 18 s (5 steps) on 16 vCPUs (AMD EPYC), summing to 1.8 min.", "r²SCAN+rVV10 single point with band energies, 3 runs (12 atoms, 64 k-points): from 10 s (bands at 44 k-points) to 12 s (bands at 64 k-points) on 4 vCPUs (AMD EPYC), summing to 33 s.", "Together these used 32 vCPU-minutes."]}}